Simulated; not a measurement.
{"formula": "BiMg2VO6", "space_group": "Cmcm", "property": "refractive index and optical absorption", "method": {"name": "r²SCAN by independent particles, moved to HSE06's gap, without excitons, local fields, phonons or spin–orbit coupling", "program": "dft", "known_error": "In our tests on 54 crystals with direct gaps over 1.2 eV, it missed the refractive index measured below the gap by 3% on average, while Abbe numbers were about a quarter too high, and absorption near the edge was often only half the measured."}, "notes": ["If p, d or f levels of Bi form a band edge, spin–orbit coupling mixes them, which can brighten a weak or forbidden transition, though not one that parity forbids, and can shrink the spread between polarisations.", "The onsets share the error of HSE06's gap. In our tests on 35 oxides of early transition metals to which it gave over 4 eV, HSE06's gap was always wider than the measured one, mostly an edge of absorption, by 1.0 eV on average.", "Coordinates of k are in the reciprocal axes of the conventional cell.", "The remaining notes are on the crystal's structure and ground state.", "With spin–orbit coupling a gap in r²SCAN is usually too narrow, so it needn't be nearer the real one than the gap without."], "caution": "Some of these results are doubtful; see the notes after them.", "structure": {"cell": {"a": 7.909, "b": 12.311, "c": 5.447}, "sites": [["Bi", "4c", 0, 0.0921, 0.25], ["Mg", "8g", 0.1918, 0.4114, 0.25], ["V", "4c", 0, 0.698, 0.25], ["O", "8e", 0.1692, 0, 0], ["O", "8f", 0, 0.3838, 0.0084], ["O", "8g", 0.1744, 0.7761, 0.25]], "relaxed_in": "r²SCAN", "starting_structure": "a calculated one from the Materials Project"}, "values": {"refractive_index_at_long_wavelengths": 2.0, "electronic_permittivity": 3.99, "refractive_index_at_589_nm": 2.05, "refractive_index_at_589_nm_by_polarisation": {"along a": 2.06, "along b": 2.01, "along c": 2.08}, "birefringence_at_long_wavelengths": 0.053, "birefringence_at_589_nm": 0.062, "abbe_number": 26, "onset_of_direct_absorption_at_1_per_μm_eV": 4.7, "onset_above_band_gap_eV": 0.01, "onset_of_direct_absorption_at_10_per_μm_eV": 5.11, "direct_absorption_at_589_nm_per_μm": 0, "efficiency_of_an_ideal_solar_cell_0.5_μm_thick_by_direct_absorption_percent": 0.0}, "ground_state": {"method": "r²SCAN", "program": "dft", "energy_above_hull_meV_per_atom": 6, "magnetic_order": "none"}, "notes_on_the_results": {"notes": ["Every transition is moved up by 0.93 eV, which makes the least direct gap 4.69 eV, as in HSE06. That is also its band gap, to within 0.02 eV.", "The transition across r²SCAN's least direct gap, at a point near k = (0.5, 0, 0), is weak: its Kane energy 2|p|²/m is 0.35 eV, as a mean over polarisations (0.00 along a, 0.00 along b and 1.0 along c). The first transition at that point whose mean Kane energy is 1 eV or more lies 0.83 eV higher.", "Some polarisation reaches 1 per μm at 4.69 eV, and at 5.06 eV all of them do, a spread of 0.37 eV. By axis, it is first reached at 5.06 eV along a, 5.05 eV along b and 4.69 eV along c.", "Up to 12 eV, the mean ε₂, smoothed, has peaks of 4.7 at 5.6 eV, 6.8 at 7.3 eV and 6.0 at 8.0 eV.", "Spin–orbit coupling, which is left out, narrows the least direct gap by 0.34 eV, and may move the onsets by as much.", "The remaining notes are on the crystal's structure and ground state.", "Without spin–orbit coupling, a wide gap in r²SCAN of an oxide of Bi is typically within about 10% of the measured edge of absorption."]}, "run_times": {"this_property": ["HSE06 single point with band energies (20 atoms, 36 k-points, bands at 3 k-points): 59 s on 16 vCPUs (Intel Xeon).", "r²SCAN single point with independent-particle optics, 2 runs (20 atoms, 75 k-points): 22 s (1 k-point for the optics, 45 empty bands) and 5.8 min (69 empty bands) on 4 vCPUs (AMD EPYC).", "Together these used 40 vCPU-minutes."]}}